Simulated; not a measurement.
{"formula": "MoO2", "space_group": "R3m", "property": "orbital make-up of the electronic states", "method": {"name": "r²SCAN+U+rVV10 (U = 2.7 eV on Mo), with Löwdin's projections of the states", "program": "our DFT code", "known_error": "In our tests on eleven compounds of Cr to Ni, VASP's U, which acts on other orbitals than our DFT code's, gave the d states 1 to 9 points more of the valence edge, in one made the lowest empty state another band's, and moved the d states' centre up by up to 0.4 eV and the anion's p down by up to 0.6 in the five where those were compared, while another choice of orbitals often changes a share by 10 to 60% of itself."}, "notes": ["Our DFT code projects the states on free atoms' orbitals, made orthogonal by Löwdin's method, and our own script averages over energy, so counts and shares are approximate.", "A shell's centre is the mean energy of the middle 80% of its filled states, over all its element's atoms, and its marks are the means around their 10% and 90% points. Its count includes its share of the bonds, so a formally empty shell has one too.", "What a shell has below the lowest energy that is counted, as in the 2s bands of N, O and F, is left out, so its count can be short.", "Energies are from the valence-band top, and states are counted down to −12 eV. A shell may have gaps between its marks, so its centre is a mean and needn't be a level. Weight in a distant band can pull a mark far out, and the centre too.", "The U lowers the filled states of the shell that it acts on and raises the empty ones, so these figures depend on its size.", "The shares of the highest filled and the lowest empty state are means over any states that are degenerate with them. Those within 0.3 eV can differ, since a flatter band nearby can outweigh that state.", "The rest of the states lies in shells that aren't named, such as most elements' outer s, or in no orbital, as between the atoms. Most metals' empty p shells aren't projected on, so their neighbours' counts and shares take in part of that weight.", "The remaining notes are on the crystal's structure and ground state.", "In our tests on oxides, the gap in r²SCAN with a U missed measured ones by 0.5 eV on average, and was about as often too wide as too narrow."], "values": {"filled_shells": {"Mo 4d": {"electrons_per_atom": 4.0, "centre_eV": -4.94, "lower_mark_eV": -7.8, "upper_mark_eV": -1.9}, "O 2p": {"electrons_per_atom": 4.7, "centre_eV": -5.22, "lower_mark_eV": -7.5, "upper_mark_eV": -3.0}}, "shares_within_0.3_eV_of_the_valence_band_top_percent": {"Mo 4d": 49, "O 2p": 48, "the rest": 3}, "shares_within_0.3_eV_of_the_conduction_band_bottom_percent": {"Mo 4d": 84, "O 2p": 13, "the rest": 3}, "shares_of_the_highest_filled_state_percent": {"Mo 4d": 49, "O 2p": 49, "the rest": 2}, "shares_of_the_lowest_empty_state_percent": {"Mo 4d": 86, "O 2p": 11, "the rest": 3}}, "structure": {"cell": {"a": 2.807, "c": 14.768}, "sites": [["Mo", "3a", 0, 0, 0], ["O", "3a", 0, 0, 0.2512], ["O", "3a", 0, 0, 0.4155]], "relaxed_in": "r²SCAN+U+rVV10 (U = 2.7 eV on Mo)", "starting_structure": "a calculated one from the Open Quantum Materials Database"}, "ground_state": {"method": "r²SCAN+U+rVV10", "program": "our DFT code", "energy_above_hull_meV_per_atom": 299, "magnetic_order": "none"}, "notes_on_the_results": {"notes": ["The remaining notes are on the crystal's structure and ground state.", "The crystal lies 299 meV per atom above another structure of this formula, one from the Materials Project in space group P4_2/mnm."]}, "run_times": {"this_property": ["Our DFT code, r²SCAN+U+rVV10 single point with density of states (3 atoms, 12×12×12 k-mesh, 23×23×23 k-mesh for the density of states): 36 s on 4 vCPUs (AMD EPYC)."]}}